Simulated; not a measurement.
{"material": "amorphous SiO₂/largely crystalline HfO₂ with an oxide layer of 75% Zr and 25% Ce", "family": "dipole layers between amorphous silica and largely crystalline hafnia", "design": {"dopant": "Ce", "codopant": "Zr", "share": 75}, "added_cations_1e14_per_cm2": {"Ce": 1.81, "Zr": 5.44}, "method": "Learned potentials made this structure. NEP89 quenched the two films, and PET-MAD relaxed them, and then, with every mass set to 25 u, melted the middle of the stack at 5000 K, held it at 3200 K for 4.5 ps, cooled it to 1400 K in 9 ps and then to 100 K, and relaxed it. r²SCAN at 500 eV (PAW, Γ point, dipole correction) then relaxed it for up to 12 steps, towards 0.12 eV/Å. Atoms tagged 0 stayed where the potentials put them, and those tagged 2 moved as one body. The undoped stacks' and crystalline oxides' values were calculated beforehand in the DFT code, with the same PAW files. A threshold shift is the vacuum step of a blank, which is the same stack with a layer of HfO₂, less this stack's.", "check_against_measurements": "This method missed its check: for six elements, differences between mean shifts were 0.32 V off, where 0.25 was allowed and predicting no change gives 0.44. That supports a large change's direction, and not its size. The other quantities are unchecked. No measured shift was compared for Ce. No measured shift was compared for Zr.", "limits": "There is no silicon channel, gate metal or fixed charge, and the layer was put at the interface by hand. The potentials have no explicit long-range electrostatics. PET-MAD's energies favour large dipoles more than r²SCAN's do, so it probably exaggerates differences between layers. The slab's free faces can set its gap. The melt's height is fixed by an assumed volume for each oxide, which the added thickness mostly repeats.", "note": "This is one small glass. Its step scatters from glass to glass by 0.6 to 1.2 V, depending on the layer, so only the mean of many is a prediction. A state's shares are as the DFT code divides it among the atoms, and another division would give other shares.", "zero_of_the_shifts": "The blank only adds HfO₂ to HfO₂, which should shift nothing, yet its vacuum step lies 0.26 ± 0.05 V from that of the stack with no layer, for an unknown cause. So the zero of these shifts is unsure by about that much, and those from the blank were mostly more negative than the measured ones.", "threshold_shift_of_all_cells_V": {"mean": -0.289, "standard_error": 0.06, "cells": 124, "mean_from_the_stack_with_no_layer": -0.02}, "left_out_of_the_mean_because": "the gap was under 0.2 eV", "r2SCAN": {"vacuum_step_hafnia_less_silica_eV": -3.107, "slab_gap_eV": 0.027, "highest_filled_state_shares": {"O": 0.94, "Si": 0.05, "Hf": 0.0, "Zr": 0.0, "Ce": 0.01}, "lowest_empty_state_shares": {"O": 0.04, "Si": 0.0, "Hf": 0.0, "Zr": 0.0, "Ce": 0.95}, "threshold_shift_V": 1.937, "largest_force_left_eV_per_angstrom": 0.115, "dopants": {"Ce": {"effective_coordination_number": 5.38, "oxygen_bond_angstrom": 2.277, "share_of_its_oxygens_on_Si": 0.15, "share_of_its_oxygens_on_Hf": 0.77}, "Zr": {"effective_coordination_number": 4.71, "oxygen_bond_angstrom": 2.046, "share_of_its_oxygens_on_Si": 0.46, "share_of_its_oxygens_on_Hf": 0.42}}, "Si_O_Si_bridges": 41, "oxygens_on_one_Si": 14, "O_O_bonds": 0}, "structure_from_the_learned_potentials": {"cell_angstrom": [10.5, 10.5, 29.0], "elements": "O O O O O Si Si O O O O O O O Si O O Si O O O Si Si Si Si O O Si O O O Si O Si O O O O O O O Si O O O Si O Si O O Si Si O O Si O Si O O Si Si O O O Si O Si O O Si O Si Hf Hf Hf Hf Hf O O O O Hf O O Hf O Hf Hf Hf O O O O Hf O Hf O O O O O O O O O O O O O O O Hf Hf O Hf O Hf O O O Hf O Hf O O O O Hf O Hf O Hf Hf Hf O O O O O O O O O Hf O O Zr Ce O O Zr O O Zr O Zr O O O Zr Zr O O O O O O Ce", "tags": "111011110011111000011110100010110000011011011000010000010010110001100001212121212122212122111222111222212211211212212212111122111111212212212211111111111111111111111111", "positions_angstrom": [[6.865, 4.867, 17.177], [2.382, 9.93, 10.527], [2.122, 4.832, 9.995], [6.349, 4.383, 5.653], [6.875, 9.212, 8.8], [4.662, 5.351, 12.713], [2.082, 6.068, 11.085], [8.292, 6.407, 11.486], [3.03, 7.819, 6.006], [0.044, 4.913, 8.384], [0.06, 0.29, 9.852], [7.908, 0.54, 10.685], [6.961, 8.677, 11.287], [6.818, 2.918, 10.832], [1.62, 7.729, 15.628], [4.617, 9.996, 6.174], [5.6, 1.878, 5.66], [1.66, 4.864, 8.44], [2.139, 3.711, 7.408], [1.562, 6.482, 16.658], [4.904, 3.77, 12.383], [5.413, 2.485, 11.503], [2.47, 8.782, 9.354], [7.954, 4.515, 5.918], [6.864, 6.957, 11.062], [3.749, 8.804, 8.354], [10.024, 2.492, 7.339], [2.183, 3.877, 5.787], [4.485, 2.198, 10.223], [4.959, 3.397, 7.733], [5.697, 6.333, 11.944], [8.261, 2.211, 10.8], [3.728, 3.622, 5.357], [8.817, 10.15, 6.054], [9.662, 0.844, 5.322], [1.021, 2.878, 5.192], [1.15, 9.013, 8.352], [0.984, 0.419, 14.532], [6.538, 6.736, 9.489], [2.187, 6.271, 7.845], [3.186, 5.763, 12.239], [1.366, 1.725, 13.586], [5.723, 0.973, 8.132], [9.166, 8.732, 9.822], [2.419, 7.425, 10.265], [6.803, 7.678, 8.204], [1.872, 5.429, 5.378], [10.202, 9.527, 8.836], [5.679, 7.827, 7.035], [1.224, 1.429, 12.005], [5.149, 3.364, 6.105], [10.038, 2.383, 5.711], [9.385, 9.998, 7.555], [8.171, 4.303, 7.533], [5.798, 0.552, 6.55], [3.122, 1.368, 8.117], [9.48, 3.697, 8.281], [8.848, 3.365, 5.171], [8.933, 2.571, 12.201], [4.233, 8.568, 6.84], [7.764, 9.531, 10.085], [9.105, 2.933, 9.648], [7.244, 10.468, 6.17], [8.555, 5.945, 5.401], [9.135, 7.288, 6.12], [2.91, 2.065, 13.89], [4.493, 2.005, 8.574], [8.223, 7.359, 7.479], [0.26, 7.228, 6.298], [1.817, 6.752, 6.333], [8.934, 8.699, 5.319], [1.005, 0.05, 11.155], [1.004, 1.347, 23.392], [5.233, 4.815, 19.705], [3.598, 3.098, 22.308], [10.112, 8.443, 19.627], [8.847, 6.597, 22.284], [9.318, 10.274, 16.135], [2.482, 4.846, 22.012], [6.615, 3.376, 19.411], [7.727, 4.848, 22.0], [10.432, 1.463, 16.141], [4.969, 3.102, 23.781], [7.411, 10.092, 23.818], [6.263, 1.346, 23.404], [9.125, 10.127, 20.214], [3.599, 6.599, 22.305], [8.194, 3.096, 18.059], [8.845, 10.097, 22.283], [2.156, 3.095, 23.829], [0.984, 6.879, 19.53], [4.124, 2.99, 16.282], [3.58, 8.218, 18.113], [6.264, 4.847, 23.401], [10.213, 3.097, 23.759], [1.008, 4.845, 23.394], [1.025, 9.907, 19.132], [8.526, 0.552, 13.748], [8.406, 8.364, 13.532], [5.008, 1.354, 21.822], [5.009, 8.348, 21.821], [7.412, 6.597, 23.815], [2.154, 6.598, 23.821], [3.952, 10.01, 20.196], [7.728, 8.347, 21.997], [10.256, 1.351, 21.803], [0.242, 2.69, 14.325], [6.291, 9.553, 18.874], [10.256, 8.351, 21.804], [6.524, 10.187, 15.382], [8.898, 2.841, 16.09], [6.265, 8.345, 23.399], [7.717, 6.592, 18.046], [7.412, 3.098, 23.817], [1.008, 8.348, 23.392], [1.688, 2.163, 19.632], [3.597, 10.1, 22.304], [4.968, 10.1, 23.776], [4.012, 1.187, 18.22], [2.153, 10.098, 23.825], [2.609, 10.129, 17.718], [8.842, 8.313, 18.034], [2.868, 2.93, 18.245], [6.294, 6.62, 19.409], [10.214, 6.598, 23.759], [4.968, 6.599, 23.781], [9.319, 3.162, 20.049], [4.917, 8.321, 19.673], [0.381, 7.681, 14.528], [2.533, 6.338, 18.357], [4.015, 3.189, 20.049], [10.362, 5.02, 19.689], [8.845, 3.098, 22.284], [0.06, 1.191, 19.764], [2.48, 1.35, 22.009], [10.256, 4.846, 21.806], [6.588, 7.828, 16.72], [2.483, 8.351, 22.011], [5.006, 4.852, 21.822], [1.42, 9.083, 16.524], [10.212, 10.103, 23.758], [7.727, 1.347, 22.006], [1.538, 4.526, 18.631], [7.537, 9.844, 17.112], [0.664, 6.164, 11.866], [8.888, 5.048, 13.961], [6.967, 9.93, 13.163], [4.666, 1.401, 14.816], [1.745, 1.498, 17.06], [3.95, 10.15, 16.049], [5.423, 4.428, 15.87], [5.679, 1.225, 12.59], [7.122, 1.278, 17.817], [4.918, 8.485, 15.416], [4.094, 4.927, 17.979], [9.964, 9.594, 14.065], [0.265, 9.546, 12.22], [3.125, 7.706, 15.042], [9.725, 1.688, 18.064], [8.555, 3.127, 14.063], [9.586, 6.581, 12.966], [9.135, 5.02, 18.12], [6.466, 3.098, 14.805], [5.278, 8.932, 13.586], [4.918, 5.593, 14.323], [9.008, 6.629, 20.12], [3.81, 6.504, 20.159], [5.6, 1.186, 19.558]]}, "structure_after_r2SCAN": {"cell_angstrom": [10.5, 10.5, 29.0], "elements": "O O O O O Si Si O O O O O O O Si O O Si O O O Si Si Si Si O O Si O O O Si O Si O O O O O O O Si O O O Si O Si O O Si Si O O Si O Si O O Si Si O O O Si O Si O O Si O Si Hf Hf Hf Hf Hf O O O O Hf O O Hf O Hf Hf Hf O O O O Hf O Hf O O O O O O O O O O O O O O O Hf Hf O Hf O Hf O O O Hf O Hf O O O O Hf O Hf O Hf Hf Hf O O O O O O O O O Hf O O Zr Ce O O Zr O O Zr O Zr O O O Zr Zr O O O O O O Ce", "tags": "111011110011111000011110100010110000011011011000010000010010110001100001212121212122212122111222111222212211211212212212111122111111212212212211111111111111111111111111", "positions_angstrom": [[7.075, 4.741, 17.098], [2.455, 9.976, 10.448], [2.162, 4.825, 9.98], [6.349, 4.383, 5.653], [6.876, 9.209, 8.801], [4.749, 5.349, 12.676], [2.149, 6.057, 11.063], [8.37, 6.359, 11.426], [3.03, 7.819, 6.006], [0.044, 4.913, 8.384], [0.07, 0.322, 9.801], [7.928, 0.507, 10.693], [7.04, 8.628, 11.265], [6.864, 2.899, 10.786], [1.808, 7.672, 15.441], [4.617, 9.996, 6.174], [5.6, 1.878, 5.66], [1.66, 4.864, 8.44], [2.139, 3.711, 7.408], [1.82, 6.405, 16.457], [5.009, 3.771, 12.375], [5.467, 2.48, 11.471], [2.475, 8.779, 9.335], [7.954, 4.515, 5.918], [6.943, 6.928, 11.025], [3.749, 8.804, 8.354], [10.024, 2.492, 7.339], [2.183, 3.877, 5.787], [4.506, 2.198, 10.221], [4.959, 3.397, 7.733], [5.792, 6.313, 11.923], [8.297, 2.184, 10.763], [3.728, 3.622, 5.357], [8.817, 10.15, 6.054], [9.662, 0.844, 5.322], [1.021, 2.878, 5.192], [1.15, 9.013, 8.352], [1.175, 0.442, 14.349], [6.554, 6.712, 9.469], [2.187, 6.271, 7.845], [3.276, 5.75, 12.194], [1.518, 1.78, 13.422], [5.723, 0.973, 8.132], [9.193, 8.723, 9.824], [2.425, 7.442, 10.272], [6.803, 7.678, 8.204], [1.872, 5.429, 5.378], [10.202, 9.527, 8.836], [5.679, 7.827, 7.035], [1.318, 1.504, 11.85], [5.149, 3.364, 6.105], [10.038, 2.383, 5.711], [9.385, 9.998, 7.555], [8.171, 4.303, 7.533], [5.798, 0.552, 6.55], [3.126, 1.401, 8.081], [9.48, 3.697, 8.281], [8.848, 3.365, 5.171], [9.006, 2.539, 12.14], [4.233, 8.568, 6.84], [7.787, 9.51, 10.065], [9.141, 2.913, 9.632], [7.244, 10.468, 6.17], [8.555, 5.945, 5.401], [9.135, 7.288, 6.12], [3.059, 2.126, 13.702], [4.498, 2.01, 8.567], [8.223, 7.359, 7.479], [0.26, 7.228, 6.298], [1.817, 6.752, 6.333], [8.934, 8.699, 5.319], [1.085, 0.109, 11.046], [1.342, 1.256, 23.168], [5.555, 4.731, 19.475], [3.936, 3.006, 22.083], [10.398, 8.353, 19.39], [9.184, 6.506, 22.06], [9.575, 10.247, 16.007], [2.82, 4.755, 21.787], [6.902, 3.248, 19.278], [8.065, 4.757, 21.775], [10.669, 1.446, 15.963], [5.307, 3.01, 23.556], [7.749, 10.0, 23.593], [6.601, 1.254, 23.179], [9.413, 10.031, 19.99], [3.937, 6.508, 22.08], [8.459, 3.024, 17.908], [9.182, 10.006, 22.059], [2.493, 3.004, 23.604], [1.277, 6.792, 19.312], [4.248, 2.993, 16.102], [3.87, 8.115, 17.875], [6.602, 4.756, 23.176], [10.551, 3.006, 23.535], [1.346, 4.754, 23.17], [1.305, 9.808, 18.94], [8.704, 0.529, 13.671], [8.568, 8.361, 13.442], [5.346, 1.262, 21.598], [5.347, 8.256, 21.596], [7.75, 6.506, 23.591], [2.492, 6.506, 23.597], [4.243, 9.9, 19.972], [8.066, 8.255, 21.772], [10.593, 1.259, 21.578], [0.408, 2.72, 14.2], [6.574, 9.439, 18.65], [10.594, 8.26, 21.58], [6.721, 10.078, 15.246], [9.075, 2.764, 15.953], [6.603, 8.254, 23.175], [7.982, 6.5, 17.822], [7.75, 3.007, 23.593], [1.345, 8.257, 23.167], [2.005, 2.018, 19.426], [3.935, 10.009, 22.079], [5.306, 10.009, 23.551], [4.314, 1.111, 17.975], [2.491, 10.007, 23.6], [2.877, 10.059, 17.517], [9.116, 8.214, 17.812], [3.144, 2.845, 18.043], [6.602, 6.544, 19.234], [10.552, 6.507, 23.534], [5.306, 6.508, 23.556], [9.617, 3.089, 19.87], [5.202, 8.22, 19.438], [0.512, 7.643, 14.415], [2.814, 6.258, 18.133], [4.304, 3.132, 19.824], [10.652, 4.941, 19.461], [9.183, 3.007, 22.06], [0.36, 1.09, 19.548], [2.818, 1.258, 21.785], [10.594, 4.754, 21.582], [6.831, 7.673, 16.507], [2.821, 8.26, 21.786], [5.344, 4.761, 21.597], [1.639, 9.015, 16.359], [10.55, 10.012, 23.533], [8.065, 1.256, 21.782], [1.831, 4.436, 18.428], [7.794, 9.743, 16.91], [0.743, 6.105, 11.862], [8.947, 5.036, 13.94], [7.145, 9.92, 13.077], [4.75, 1.346, 14.701], [2.016, 1.41, 16.848], [4.15, 10.027, 15.86], [5.601, 4.4, 15.765], [5.76, 1.221, 12.55], [7.449, 1.167, 17.659], [5.106, 8.342, 15.218], [4.4, 4.89, 17.762], [10.159, 9.572, 13.953], [0.4, 9.581, 12.116], [3.278, 7.682, 14.786], [10.048, 1.695, 17.883], [8.661, 3.103, 13.988], [9.658, 6.547, 12.913], [9.426, 4.934, 17.904], [6.61, 3.043, 14.719], [5.441, 8.906, 13.436], [5.056, 5.628, 14.282], [9.315, 6.541, 19.91], [4.111, 6.412, 19.942], [5.901, 1.086, 19.335]]}, "run_times": ["melt and quench of 2 cells with the learned potential PET-MAD, 64 runs (168 atoms): 2,177 to 7,781 s each on 4 vCPUs (AMD EPYC, Intel Xeon).", "r²SCAN relaxation, 128 runs (168 atoms): 385 to 3,536 s each on 16 vCPUs (AMD EPYC, Intel Xeon).", "HSE06 single point, 4 runs (168 atoms): 550 to 2,776 s each on 16 vCPUs (AMD EPYC, Intel Xeon)."]}